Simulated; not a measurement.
{"formula": "Mg2In8Al", "space_group": "P4/mmm", "property": "Bader charges", "method": {"name": "r²SCAN, with Bader's analysis of the density", "program": "our DFT code", "known_error": "In our tests on over 100 crystals, our DFT code's and VASP's mean charges of an element differed by 0.01 e in the median, and by about 0.3 e at most, in perchlorates, where our DFT code's match a calculation with all the electrons."}, "notes": ["Sites are numbered by element in the order of the structure's list, and are given only where an element's atoms differ by 0.05 e or more.", "A Bader charge is not an oxidation state: in a salt it's usually smaller, and in an alloy it also counts how the atoms share the space.", "Our own script averages the atoms' charges, and gives any maximum of the density on a bond between two like atoms of a non-metal or metalloid to those atoms.", "Electrons between the atoms, as in an electride, count as an atom's unless the density has a maximum there."], "structure": {"cell": {"a": 4.568, "c": 12.922}, "sites": [["Mg", "2g", 0, 0, 0.3252], ["In", "2e", 0, 0.5, 0.5], ["In", "2h", 0.5, 0.5, 0.3172], ["In", "4i", 0, 0.5, 0.1416], ["Al", "1a", 0, 0, 0]], "relaxed_in": "r²SCAN", "starting_structure": "a calculated one from the Alexandria database"}, "values": {"mean_charges_e": {"Mg": 1.43, "In": -0.41, "Al": 0.44}, "charges_of_unlike_sites_e": {"In1": -0.49, "In2": -0.55, "In3": -0.31}, "mean_basin_volumes_Å3": {"Mg": 8.5, "In": 29.3, "Al": 18.0}}, "ground_state": {"method": "r²SCAN", "program": "our DFT code", "energy_above_hull_meV_per_atom": 52, "magnetic_order": "none"}, "run_times": {"this_property": ["Our DFT code, r²SCAN single point with Bader charges (11 atoms, 324 k-points): 22 s on 4 vCPUs (AMD EPYC)."]}}